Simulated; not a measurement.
{"formula": "LaNiGeSi2", "space_group": "I4mm", "property": "electric field gradients and quadrupole couplings", "method": {"name": "r²SCAN", "program": "our DFT code", "known_error": "In our tests on 74 crystals, 83 quadrupole couplings of various elements lay typically 10% from the measured ones, and within 25% four times in five, though small ones can be far off."}, "notes": ["The gradients are for atoms at rest. Vzz is the tensor's principal value of largest size. A coupling is the size of eQVzz/h, for the isotope's tabulated quadrupole moment Q (Stone, IAEA, INDC(NDS)-0833, 2021).", "The gradient at Ni is less sure than the known error says. In our repeats of gradients over 0.3 × 10²¹ V/m² that passed our other checks, our DFT code's and VASP's sizes differed by over a quarter at 17 of 48 sites of Ni and 12 of 44 of Ir, against 4% of all others."], "caution": "Some of these results are doubtful; see the notes after them.", "structure": {"cell": {"a": 4.274, "c": 9.624}, "sites": [["La", "2a", 0, 0, 0], ["Ni", "2a", 0, 0, 0.3371], ["Ge", "2a", 0, 0, 0.5878], ["Si", "4b", 0, 0.5, 0.244]], "relaxed_in": "r²SCAN", "starting_structure": "a calculated one from the Open Quantum Materials Database"}, "values": {"sites": {"La": {"Vzz_1e21_V_per_m2": 1.04, "asymmetry": 0.0, "Vzz_axis": "along c (towards a neighbouring Ni)", "isotope": "139La", "quadrupole_coupling_size_MHz": 5.2, "highest_NQR_line_MHz": 1.11}, "Ni": {"Vzz_1e21_V_per_m2": -0.61, "asymmetry": 0.0, "isotope": "61Ni", "quadrupole_coupling_size_MHz": 2.37, "highest_NQR_line_MHz": 1.19}, "Ge": {"Vzz_1e21_V_per_m2": -2.47, "asymmetry": 0.0, "isotope": "73Ge", "quadrupole_coupling_size_MHz": 11.7, "highest_NQR_line_MHz": 1.95}, "Si": {"Vzz_1e21_V_per_m2": 5.01, "asymmetry": 0.05}}}, "ground_state": {"method": "r²SCAN", "program": "our DFT code", "energy_above_hull_meV_per_atom": 41, "magnetic_order": "none"}, "notes_on_the_results": {"notes": ["At Ni, Ge and Si, a coarser mesh of k-points may change the gradient by up to a quarter, or by 0.04 × 10²¹ V/m² where it is small."]}, "run_times": {"this_property": ["Our DFT code, r²SCAN single point with electric field gradients, 2 runs (5 atoms): 24 s (2,025 k-points) and 45 s (4,500 k-points) on 4 vCPUs (AMD EPYC)."]}}